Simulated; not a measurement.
{"formula": "SiC", "space_group": "P6_3mc", "property": "phonon-limited carrier mobility", "of": {"carriers": "electrons"}, "method": {"name": "Iterated Boltzmann equation with all phonons and electron–phonon matrix elements in PBEsol at the structure given, dipoles and quadrupoles included, on bands that our own script fitted to HSE06's, without spin–orbit coupling", "program": "ABINIT 10.8.3, and our DFT code for HSE06's bands", "known_error": "It leaves out defects, dopants and two-phonon scattering, and in our tests on ten mobilities it gave 0.7 to 3.2 times the measured value, and typically 1.7 times."}, "notes": ["The conductivity mass is the harmonic mean over three axes.", "Values without an axis are means over directions.", "The acoustic phonons' share is that of the resistivity's mean over directions, on the coarser mesh of wavevectors.", "The remaining notes are on the crystal's structure and ground state.", "The gap in r²SCAN is typically 20 to 30% too narrow, by our tests."], "caution": "The crystal's structure or ground state is in some doubt; see the notes after the results.", "structure": {"cell": {"a": 3.079, "c": 15.106}, "sites": [["Si", "2a", 0, 0, 0], ["Si", "2b", "1/3", "2/3", 0.1668], ["Si", "2b", "1/3", "2/3", 0.8333], ["C", "2a", 0, 0, 0.3746], ["C", "2b", "1/3", "2/3", 0.0418], ["C", "2b", "1/3", "2/3", 0.7083]], "relaxed_in": "r²SCAN", "starting_structure": "a measured one from the Crystallography Open Database"}, "values": {"drift_mobility_300K_cm2_per_V_s": 430, "drift_mobility_by_axis_300K_cm2_per_V_s": {"a": 600, "c": 78}, "weighted_mobility_300K_cm2_per_V_s": 980, "diffusion_coefficient_300K_cm2_per_s": 11, "momentum_relaxation_time_300K_fs": 120, "acoustic_branches_share_of_resistance_to_nearest_5_percent": 20, "conductivity_mass_300K_in_electron_masses": 0.51, "conductivity_mass_by_axis_300K_in_electron_masses": {"a": 0.36, "c": 3.4}, "density_of_states_mass_of_all_valleys_300K_in_electron_masses": 1.7, "effective_density_of_states_300K_1e19_per_cm3": 5.8, "modelled_seebeck_coefficient_at_1e18_per_cm3_300K_microvolt_per_K": -490, "modelled_highest_power_factor_300K_microwatt_per_cm_K2": 76, "electronic_permittivity": 6.4, "static_permittivity": 9.8, "highest_phonon_energy_meV": 121}, "measured": ["The measured static permittivity is 10.03, along c, from refractive index data (quoted by Burin et al., arXiv:2410.06798, 2024).", "The measured static permittivity is 9.66, in the basal plane, from refractive index data (quoted by Burin et al., arXiv:2410.06798, 2024).", "The measured electronic permittivity is 6.7, along c, from refractive index data (quoted by Burin et al., arXiv:2410.06798, 2024).", "The measured electronic permittivity is 6.52, in the basal plane, from refractive index data (quoted by Burin et al., arXiv:2410.06798, 2024).", "A static permittivity can change greatly with temperature where a phonon is soft."], "ground_state": {"method": "r²SCAN", "program": "our DFT code", "energy_above_hull_meV_per_atom": 0, "magnetic_order": "none"}, "notes_on_the_results": {"notes": ["The electrons lie in six valleys near k = (0.5, 0, 0.25) in the cell's reciprocal vectors. The valleys' places and number are PBEsol's.", "The permittivities are PBEsol's, with its gap widened by 1.01 eV, as much as HSE06 widens it between PBEsol's edges. 1/ε∞ − 1/ε₀, together with the polar phonons' energy, sets how strongly those of long wavelength scatter. At shorter wavelengths the scattering keeps more of PBEsol's own screening.", "The Seebeck coefficient and the power factor are from a model with these carriers alone, in which the conductivity is a power of the energy, fitted to the Boltzmann equation's solution. The power factor is the highest within the doping that the model covers, at about 4 × 10¹⁹ per cm³. The model leaves out scattering by dopants, screening by their carriers, and phonon drag. In our tests on 19 samples of seven crystals, within the doping that it covers, it gave 0.3 to 1.4 times the measured Seebeck coefficients, and typically 0.8 times. It gave 1.2 to 6 times four measured power factors.", "With PBEsol's own bands (conductivity mass 0.53 mₑ) and electronic permittivity (7.2), the mobility would be about the same. With a third as many wavevectors for the carriers, the mobility is 3% higher. That is for the mean. The coarser mesh gives 620 in the basal plane and 82 along c.", "The remaining notes are on the crystal's structure and ground state.", "One structure of this formula that might lie lower, SiC (a second form in space group R3m, with 98 atoms in its primitive cell), went uncalculated, so the energy above the hull may be too low."]}, "run_times": {"this_property": ["ABINIT, PBEsol search for band valleys with its ground state (12 atoms): 3.4 min on 32 vCPUs (Intel Xeon).", "ABINIT, PBEsol DFPT electron–phonon coupling with its ground state and iterative Boltzmann mobilities (12 atoms, 50-point q-mesh, k-meshes up to 78×78×6 near the band edge): 76 min on 60 vCPUs (Intel Xeon)."]}}